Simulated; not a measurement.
{"formula": "Bi2AlS4Br", "space_group": "C2/m", "property": "refractive index and optical absorption", "method": {"name": "r²SCAN+rVV10 by independent particles, moved to HSE06's gap, without excitons, local fields, phonons or spin–orbit coupling", "program": "dft", "known_error": "In our tests on 54 crystals with direct gaps over 1.2 eV, it missed the refractive index measured below the gap by 3% on average, while Abbe numbers were about a quarter too high, and absorption near the edge was often only half the measured."}, "notes": ["Local fields would lower the index and the absorption most for light polarised perpendicular to its layers. In our tests on four layered semiconductors, that index less the one within the layers was 0.2 to 0.6 too high, so a large birefringence may be half the real one, and a small one many times too small or of the wrong sign. If p, d or f levels of Bi form a band edge, spin–orbit coupling mixes them, which can brighten a weak or forbidden transition, though not one that parity forbids, and can shrink the spread between polarisations.", "The onsets share the error of HSE06's gap. In our tests on 56 compounds of Tl, Pb or Bi, HSE06 without spin–orbit coupling missed the measured gap by 0.5 eV on average, and was usually too wide.", "Coordinates of k are in the reciprocal axes of the conventional cell.", "The remaining notes are on the crystal's structure and ground state.", "Without spin–orbit coupling, the gap in r²SCAN+rVV10 of a compound of Pb, Bi or Po can be far wider than the real one, as it is in PbTe and Bi₂Te₃.", "With spin–orbit coupling a gap in r²SCAN+rVV10 is usually too narrow, so it needn't be nearer the real one than the gap without."], "caution": "Some of these results are doubtful; see the notes after them.", "values": {"refractive_index_at_long_wavelengths": 2.89, "electronic_permittivity": 8.34, "refractive_index_at_589_nm": 3.17, "refractive_index_at_589_nm_by_polarisation": {"along c": 3.0, "along b": 3.25, "perpendicular to the bc plane": 3.26}, "birefringence_at_long_wavelengths": 0.221, "birefringence_at_589_nm": 0.266, "abbe_number": null, "onset_of_direct_absorption_at_1_per_μm_eV": 2.75, "onset_above_band_gap_eV": 0.23, "onset_of_direct_absorption_at_10_per_μm_eV": 3.23, "direct_absorption_at_589_nm_per_μm": 0, "efficiency_of_an_ideal_solar_cell_0.5_μm_thick_by_direct_absorption_percent": 8.1}, "structure": {"cell": {"a": 12.077, "b": 3.778, "c": 9.362, "beta": 117.27}, "sites": [["Bi", "4i", 0.2063, 0, 0.7574], ["Al", "2a", 0, 0, 0], ["S", "4i", 0.1529, 0, 0.2757], ["S", "4i", 0.3903, 0, 0.057], ["Br", "2d", 0, 0.5, 0.5]], "relaxed_in": "r²SCAN+rVV10", "starting_structure": "a calculated one, made by putting other elements into a structure from the Materials Project or the Crystallography Open Database and relaxing it with the learned potential PET-OMat"}, "ground_state": {"method": "r²SCAN+rVV10", "program": "dft", "energy_above_hull_meV_per_atom": 17, "magnetic_order": "none"}, "notes_on_the_results": {"notes": ["Every transition is moved up by 0.38 eV, which makes the least direct gap 2.56 eV, as in HSE06. The band gap in HSE06 is 2.52 eV, and without phonons nothing is absorbed between the two.", "The transition across r²SCAN+rVV10's least direct gap, at a point near k = (0.35, 0, −0.4), is weak: its Kane energy 2|p|²/m is 0.35 eV, as a mean over polarisations. The first transition at that point whose mean Kane energy is 1 eV or more lies 1.19 eV higher.", "Some polarisation reaches 1 per μm at 2.62 eV, and at 2.97 eV all of them do, a spread of 0.35 eV. The first polarisation lies at 8° from c and the last along b, 90° apart.", "Up to 10 eV, the mean ε₂, smoothed by 0.1 eV, has peaks of 18 at 4.4 eV and 5.8 at 8.9 eV.", "The mean index rises by 0.2911 from 656 to 486 nm, for an Abbe number of 7.5, which doesn't count, since the crystal absorbs at or near those wavelengths.", "Sunlight (AM1.5G) offers 5.9 mA/cm² above the band gap of 2.52 eV, of which a film 500 nm thick on a mirror, with no reflection at its front, absorbs 4.0. With only the radiative loss of a perfect absorber with that gap, a film's efficiency would be 8.1%.", "Spin–orbit coupling, which is left out, narrows the least direct gap by 0.43 eV, and may move the onsets by as much. A solar cell's efficiency could be far from this one."]}, "run_times": {"this_property": ["HSE06 single point with band energies (8 atoms, 54 k-points, bands at 7 k-points): 15 s on 16 vCPUs (Intel Xeon).", "r²SCAN+rVV10 single point with independent-particle optics (8 atoms, 108 k-points, 68 bands, k·p interpolation between the k-points): 29 s on 4 vCPUs (Intel Xeon).", "r²SCAN+rVV10 single point with independent-particle optics (8 atoms, 108 k-points, 1 k-point for the optics, 15 empty bands): 37 s on 4 vCPUs (Intel Xeon).", "Together these used 8.4 vCPU-minutes."]}}